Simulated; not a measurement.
{"formula": "Ta2MoRh", "space_group": "P4/mmm", "property": "orbital make-up of the electronic states", "method": {"name": "r²SCAN, with Löwdin's projections of the states", "program": "our DFT code", "known_error": "In our tests on 61 crystals, our DFT code and VASP agreed within 0.05 eV on a centre and 1 point on a share nine times in ten, but another choice of orbitals often changes a share by 10 to 60% of itself, and typically moves a centre by 0.1 eV, or by 0.3 for an early metal's d and 0.7 for a metal's p."}, "notes": ["Our DFT code projects the states on free atoms' orbitals, made orthogonal by Löwdin's method, and our own script averages over energy, so counts and shares are approximate.", "A shell's centre is the mean energy of the middle 80% of its filled states, over all its element's atoms, and its marks are the means around their 10% and 90% points. Its count includes its share of the bonds, so a formally empty shell has one too.", "Energies are from the Fermi level, and states are counted down to −12 eV, or −17 for Ta 5d and Mo 4d. A shell may have gaps between its marks, so its centre is a mean and needn't be a level. Weight in a distant band can pull a mark far out, and the centre too.", "Densities of states are of both spins, and are converged to about 5%, except beside narrow peaks and in dips. Those at the Fermi level are averaged over about 0.1 eV, so beside a steep edge they take in its tail.", "The rest of the states lies in shells that aren't named, such as most elements' outer s, or in no orbital, as between the atoms. Most metals' empty p shells aren't projected on, so their neighbours' counts and shares take in part of that weight.", "These states are calculated without spin–orbit coupling, which would split Ta 5d."], "values": {"filled_shells": {"Ta 5d": {"electrons_per_atom": 3.8, "centre_eV": -2.97, "lower_mark_eV": -5.1, "upper_mark_eV": -0.9}, "Mo 4d": {"electrons_per_atom": 5.4, "centre_eV": -2.54, "lower_mark_eV": -4.7, "upper_mark_eV": -0.9}, "Rh 4d": {"electrons_per_atom": 8.2, "centre_eV": -3.57, "lower_mark_eV": -5.2, "upper_mark_eV": -1.4}}, "states_at_the_fermi_level_per_eV_per_atom": 0.64, "mean_states_per_eV_per_atom_in_ranges_from_the_fermi_level": {"−1.5 to 0 eV": 0.63, "−0.3 to 0 eV": 0.63, "0 to 0.3 eV": 0.67, "0 to 1.5 eV": 0.84}, "shares_at_the_fermi_level_percent": {"Ta 5d": 49, "Rh 4d": 25, "Mo 4d": 10, "the rest": 15}, "states_at_the_fermi_level_per_eV_per_atom_of_its_element": {"Ta 5d": 0.63, "Mo 4d": 0.27, "Rh 4d": 0.64}}, "structure": {"cell": {"a": 3.219, "c": 6.281}, "sites": [["Ta", "2g", 0, 0, 0.2458], ["Mo", "1c", 0.5, 0.5, 0], ["Rh", "1d", 0.5, 0.5, 0.5]], "relaxed_in": "r²SCAN", "starting_structure": "a calculated one from the Alexandria database"}, "ground_state": {"method": "r²SCAN", "program": "our DFT code", "energy_above_hull_meV_per_atom": 25, "magnetic_order": "none"}, "notes_on_the_results": {"notes": ["Within 1.5 eV of the Fermi level the density of states, per eV and atom and averaged over about 0.1 eV, is highest (1.05) at the lower end of that range. Within 1.5 eV of the Fermi level it is lowest (0.35) at −0.45 eV."]}, "run_times": {"this_property": ["Our DFT code, r²SCAN single point with density of states (4 atoms, 726 k-points, 4,400-point k-mesh for the density of states): 22 s on 4 vCPUs (AMD EPYC)."]}}